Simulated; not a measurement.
{"formula": "PrP3O9·3H2O", "space_group": "P-6", "property": "dielectric response", "method": {"name": "r²SCAN perturbation theory, at 0 K", "program": "our DFT code", "known_error": "In our tests against measurements, in r²SCAN, electronic permittivities of main-group and closed-shell compounds were typically 4% too high (65 crystals), and static ones under 20 were 4% off (85, mostly measured at room temperature); in oxides with 4f in the core, three electronic ones were within 7% and four static ones under 30 were 1 to 22% off, but no tested crystal was molecular or hydrogen-bonded."}, "notes": ["Harmonic stretches of bonds to H lie several per cent above the real ones.", "Any group that turns in the real crystal, and would add to the static permittivity, is held here in one orientation.", "The indices and the reflectance, at normal incidence, hold well below the gap and above the vibrations, and the polarisability is by Clausius and Mossotti's relation. A single permittivity is a mean over directions, and the single index and the reflectance follow from the mean electronic permittivity. The principal indices are listed lowest first, and the birefringence is their spread.", "Tensors have x along a and y in the plane of a and b, and a Born tensor is that of the atom at its site's listed position, with a row for each direction of the field. An element's sites are numbered in the structure's order.", "The listed frequencies are harmonic, at Γ and transverse, with each degenerate set given once. Stability away from Γ wasn't calculated.", "The static permittivity is for a cell that keeps its shape, so it leaves out any part from a piezoelectric strain.", "The remaining notes are on the crystal's structure and ground state.", "Pr is calculated as trivalent, with its 4f electrons held in the core, so their moment and levels are left out. Its PAW file is pslibrary's, regenerated with an added f projector that was set by agreement with VASP.", "Pr's filled 4f level can really lie above the anions' bands, and narrow the gap greatly.", "The gap in r²SCAN is usually too narrow, unless a real 4f level lies inside it."], "structure": {"cell": {"a": 6.672, "c": 6.137}, "sites": [["Pr", "1a", 0, 0, 0], ["H", "6l", 0.0402, 0.4929, 0.1242], ["P", "3k", 0.386, 0.279, 0.5], ["O", "3j", 0.0325, 0.3999, 0], ["O", "3k", 0.476, 0.0974, 0.5], ["O", "6l", 0.2668, 0.2617, 0.2905]], "relaxed_in": "r²SCAN", "starting_structure": "a calculated one from the Materials Project"}, "values": {"static_permittivity": 6.15, "electronic_permittivity": 2.52, "ionic_permittivity": 3.63, "refractive_index": 1.59, "principal_refractive_indices": [1.57, 1.57, 1.62], "birefringence": 0.05, "reflectance_below_the_gap": 0.052, "electronic_polarisability_Å3_per_formula_unit": 19.0, "static_permittivity_tensor": [[6.41, 0, 0], [0, 6.41, 0], [0, 0, 5.63]], "electronic_permittivity_tensor": [[2.47, 0, 0], [0, 2.47, 0], [0, 0, 2.63]], "born_charges_e": [{"site": "Pr", "mean": 4.16, "tensor": [[3.89, 0.23, 0], [-0.23, 3.89, 0], [0, 0, 4.71]]}, {"site": "H", "mean": 0.5, "tensor": [[0.47, -0.1, -0.19], [-0.07, 0.45, 0.14], [-0.15, 0.12, 0.58]]}, {"site": "P", "mean": 3.57, "tensor": [[4.02, 0.16, 0], [0.41, 3.15, 0], [0, 0, 3.53]]}, {"site": "O1", "mean": -0.99, "tensor": [[-0.91, 0.22, 0], [0.17, -1.06, 0], [0, 0, -1.01]]}, {"site": "O2", "mean": -1.71, "tensor": [[-2.98, 0.67, 0], [0.55, -1.22, 0], [0, 0, -0.94]]}, {"site": "O3", "mean": -1.62, "tensor": [[-1.48, -0.3, -0.66], [-0.29, -1.23, -0.26], [-0.52, -0.18, -2.16]]}], "infrared_active_frequencies_cm-1": [84, 111, 133, 166, 245, 273, 301, 305, 357, 400, 442, 474, 489, 577, 753, 1025, 1104, 1264, 1655, 3679, 3725], "permittivity_that_each_adds": [0.01, 0.26, 1.05, 0.58, 0.06, 0.06, 0.07, 0.06, 0.14, 0.08, 0.39, 0.08, 0.28, 0.0, 0.1, 0.23, 0.02, 0.13, 0.02, 0.01, 0.01], "other_optical_frequencies_cm-1": [65, 117, 145, 165, 218, 279, 310, 350, 366, 445, 475, 502, 599, 624, 662, 922, 1175, 1247, 1649, 3683, 3724], "highest_polar_longitudinal_frequency_cm-1": 3748}, "ground_state": {"method": "r²SCAN", "program": "our DFT code", "energy_above_hull_meV_per_atom": 30, "magnetic_order_without_4f_moments": "none"}, "notes_on_the_results": {"notes": ["Of the 3.63 that the ions add to the mean permittivity, 1.05 comes from the vibration at 133 cm⁻¹ (kinetic energy 52% Pr, 33% O and 14% P), 0.58 from that at 166 cm⁻¹ (64% Pr and 26% O) and 0.39 from that at 442 cm⁻¹ (89% H). The lowest vibration that adds 0.1 or more is at 111 cm⁻¹ (93% O), and adds 0.26. The polar vibrations' mean frequency, weighted by what each adds and taken over inverse squares, is 181 cm⁻¹.", "The lowest optical vibration's kinetic energy is 86% O, and the highest one's 93% H."]}, "run_times": {"this_property": ["Our DFT code, r²SCAN DFPT Γ-point phonons, permittivity and Born charges with their ground state (22 atoms, 4×4×4 k-mesh): 5.2 min on 16 vCPUs (AMD EPYC)."]}}